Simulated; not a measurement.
{"formula": "BiScWO6", "space_group": "P-31c", "property": "infrared spectrum", "method": {"name": "r²SCAN, from the harmonic vibrations at Γ and the Born charges", "program": "dft", "known_error": "In our tests of r²SCAN on 200 measured infrared and Raman lines of 41 crystals, half of the frequencies were within 1.6% and nine in ten within 7%, soft ones worst, but no intensity was compared with a measurement."}, "notes": ["By symmetry, the optical modes are 3A1g + 8Eg, seen in Raman spectra alone; 5A2u + 9Eu, seen in infrared spectra alone; and 4A1u + 5A2g, seen in neither.", "Only a few kinds of bond are examined in naming a mode's motion, so it may also stretch others.", "The lines are at their harmonic, transverse frequencies, and a negative one is imaginary. Stability away from Γ wasn't calculated. Intensities are areas, averaged over directions and for a mole of the formula as it's written. A relative one has the largest as 100, and is null where symmetry forbids the line. Brackets give the direction of the field that is absorbed. Only the main shares of the kinetic energy are given.", "The values leave out spin–orbit coupling.", "The remaining notes are on the crystal's structure and ground state.", "The gap in r²SCAN is typically 20 to 30% too narrow, by our tests.", "With spin–orbit coupling a gap in r²SCAN is usually too narrow, so it needn't be nearer the real one than the gap without."], "caution": "Some of these results are doubtful; see the notes after them.", "structure": {"cell": {"a": 5.317, "c": 9.769}, "sites": [["Bi", "2b", 0, 0, 0], ["Sc", "2c", "1/3", "2/3", 0.25], ["W", "2d", "2/3", "1/3", 0.25], ["O", "12i", 0.0239, 0.377, 0.6402]], "relaxed_in": "r²SCAN", "starting_structure": "a calculated one from the Alexandria database"}, "values": {"infrared_active_lines": 14, "strongest_line_cm-1": null, "as_calculated_for_the_unstable_structure": {"strongest_line_cm-1": 260, "its_intensity_km_per_mol": 4606, "total_intensity_km_per_mol": 15974, "highest_polar_longitudinal_frequency_cm-1": 717, "lines": [{"frequency_cm-1": -80, "symmetry": "A2u (∥ c)", "relative_intensity": 32, "raman_active": false, "kinetic_energy": "Sc 40%, O 37%, Bi 19%"}, {"frequency_cm-1": 32, "symmetry": "Eu (⊥ c)", "relative_intensity": 27, "raman_active": false, "kinetic_energy": "Bi 84%"}, {"frequency_cm-1": 81, "symmetry": "Eu (⊥ c)", "relative_intensity": 18, "raman_active": false, "kinetic_energy": "Bi 68%, O 16%"}, {"frequency_cm-1": 91, "symmetry": "A2g", "relative_intensity": null, "raman_active": false, "kinetic_energy": "W 81%"}, {"frequency_cm-1": 96, "symmetry": "Eg", "relative_intensity": null, "raman_active": true, "kinetic_energy": "W 61%, O 26%"}, {"frequency_cm-1": 106, "symmetry": "A2u (∥ c)", "relative_intensity": 1, "raman_active": false, "kinetic_energy": "Bi 38%, W 33%, O 22%"}, {"frequency_cm-1": 139, "symmetry": "A1u", "relative_intensity": null, "raman_active": false, "kinetic_energy": "Bi 99%"}, {"frequency_cm-1": 143, "symmetry": "A2g", "relative_intensity": null, "raman_active": false, "kinetic_energy": "Sc 72%, O 26%"}, {"frequency_cm-1": 171, "symmetry": "Eu (⊥ c)", "relative_intensity": 2, "raman_active": false, "kinetic_energy": "O 96%"}, {"frequency_cm-1": 186, "symmetry": "A2u (∥ c)", "relative_intensity": 5, "raman_active": false, "kinetic_energy": "O 76%"}, {"frequency_cm-1": 217, "symmetry": "Eg", "relative_intensity": null, "raman_active": true, "kinetic_energy": "O 93%"}, {"frequency_cm-1": 260, "symmetry": "Eu (⊥ c)", "relative_intensity": 100, "raman_active": false, "kinetic_energy": "O 58%, W 34%"}, {"frequency_cm-1": 285, "symmetry": "A1u", "relative_intensity": null, "raman_active": false, "kinetic_energy": "O 99%"}, {"frequency_cm-1": 287, "symmetry": "Eg", "relative_intensity": null, "raman_active": true, "kinetic_energy": "O 81%, W 17%"}, {"frequency_cm-1": 300, "symmetry": "A2g", "relative_intensity": null, "raman_active": false, "kinetic_energy": "O 88%"}, {"frequency_cm-1": 314, "symmetry": "Eu (⊥ c)", "relative_intensity": 4, "raman_active": false, "kinetic_energy": "O 74%, Sc 18%"}, {"frequency_cm-1": 336, "symmetry": "Eg", "relative_intensity": null, "raman_active": true, "kinetic_energy": "Sc 76%"}, {"frequency_cm-1": 341, "symmetry": "Eu (⊥ c)", "relative_intensity": 41, "raman_active": false, "kinetic_energy": "Sc 62%, O 32%"}, {"frequency_cm-1": 354, "symmetry": "A1g", "relative_intensity": null, "raman_active": true, "kinetic_energy": "O 100%"}, {"frequency_cm-1": 411, "symmetry": "A2u (∥ c)", "relative_intensity": 48, "raman_active": false, "kinetic_energy": "O 50%, Sc 35%"}, {"frequency_cm-1": 411, "symmetry": "Eg", "relative_intensity": null, "raman_active": true, "kinetic_energy": "O 96%"}, {"frequency_cm-1": 452, "symmetry": "Eu (⊥ c)", "relative_intensity": 33, "raman_active": false, "kinetic_energy": "O 97%"}, {"frequency_cm-1": 458, "symmetry": "A2g", "relative_intensity": null, "raman_active": false, "kinetic_energy": "O 91%"}, {"frequency_cm-1": 465, "symmetry": "Eg", "relative_intensity": null, "raman_active": true, "kinetic_energy": "O 98%"}, {"frequency_cm-1": 484, "symmetry": "A2u (∥ c)", "relative_intensity": 17, "raman_active": false, "kinetic_energy": "O 98%", "motion": "stretches W–O"}, {"frequency_cm-1": 505, "symmetry": "Eu (⊥ c)", "relative_intensity": 18, "raman_active": false, "kinetic_energy": "O 99%", "motion": "stretches W–O"}, {"frequency_cm-1": 533, "symmetry": "Eu (⊥ c)", "relative_intensity": 0, "raman_active": false, "kinetic_energy": "O 98%", "motion": "stretches W–O"}, {"frequency_cm-1": 570, "symmetry": "Eg", "relative_intensity": null, "raman_active": true, "kinetic_energy": "O 99%", "motion": "stretches W–O"}, {"frequency_cm-1": 584, "symmetry": "A1u", "relative_intensity": null, "raman_active": false, "kinetic_energy": "O 99%"}, {"frequency_cm-1": 586, "symmetry": "A1g", "relative_intensity": null, "raman_active": true, "kinetic_energy": "O 100%"}, {"frequency_cm-1": 612, "symmetry": "Eg", "relative_intensity": null, "raman_active": true, "kinetic_energy": "O 97%", "motion": "stretches W–O"}, {"frequency_cm-1": 708, "symmetry": "A2g", "relative_intensity": null, "raman_active": false, "kinetic_energy": "O 85%", "motion": "stretches W–O"}, {"frequency_cm-1": 782, "symmetry": "A1u", "relative_intensity": null, "raman_active": false, "kinetic_energy": "O 100%", "motion": "stretches W–O"}, {"frequency_cm-1": 787, "symmetry": "A1g", "relative_intensity": null, "raman_active": true, "kinetic_energy": "O 100%", "motion": "stretches W–O"}]}}, "ground_state": {"method": "r²SCAN", "program": "dft", "energy_above_hull_meV_per_atom": 41, "magnetic_order": "none"}, "notes_on_the_results": {"notes": ["No line or strength counts as a value, since the structure is unstable.", "The Born charges, as means over directions and each element's atoms, are 5.59 for Bi, 3.79 for Sc, 8.76 for W and −3.02 for O. A line's dipole needn't follow from the mean Born charges, since their principal values run from 2.32 to 4.53 for Sc and from −5.24 to −1.04 for O.", "An imaginary frequency means that in r²SCAN the crystal would distort along that vibration. Moving the atoms along the vibration at 80i cm⁻¹ would lower the space group to P31c."]}, "run_times": {"this_property": ["r²SCAN DFPT Γ-point phonons, permittivity and Born charges with their ground state (18 atoms, 75 k-points, further k-points of its own for the field's response): 39 s on 16 vCPUs (AMD EPYC)."]}}